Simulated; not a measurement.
{"subject": "Segregation of B as an interstitial to the coincidence interface of RuAl(110) with Ta-terminated WC-type TaN(0001)", "series": ["Guests as interstitials at the coincidence interface of RuAl(110) with Ta-terminated WC-type TaN(0001), in which the guest changes", "B as an interstitial at the interfaces of RuAl (CsCl type), in which the other material or the faces that meet changes"], "method": "Plane-wave PAW r²SCAN, at a cutoff of 510 eV, with no spin–orbit coupling, zero-point energy or entropy. The periodic cell has 284 sites and one guest for every 1.51 nm² of the interface, 10.3 Å from its images. Its size is fixed, and its second interface, whose atoms are held, is 13.0 Å away across the RuAl. The learned potential PET-MAD proposed forms at the interface from 66 starts. r²SCAN relaxed 7 of those forms, mostly the likeliest to be lowest. The perfect crystal, in a cell of 128 sites, was searched likewise. Throughout, the perfect crystal included, the guest is an added atom. It may prefer another sort of site, which isn't compared here. A guest beside a vacancy wasn't tried, and a large one may lie lower there. Nor was it tried on the sites of the TaN or inside that, where it may lie lower. Relaxations ran to 0.015 eV/Å, looser than the program's default, on 3 k-points with a Gaussian smearing of 0.25 eV. Each energy is a single point on 18 k-points, at a smearing of 0.15 eV, with a search for lower electronic states, extrapolated to no smearing. In those the program solves a few k-points and interpolates to the rest, which isn't its default, and the search's trials take a coarser mesh. The other cells' meshes are about as dense. The other methods are such single points on r²SCAN's lowest structures, scaled to their own volume of RuAl: PBEsol (480 eV, lengths × 0.9975) and RPBE (480 eV, lengths × 1.0131). Neighbours are an element's atoms up to 1.25 times as far as its nearest. A segregation energy is a form's energy less that of the guest's lowest form in the perfect crystal, so a negative one means that the interface binds it. Whether the guest would dissolve or precipitate isn't tested.", "known_errors": "In our tests on 6 cases at interfaces, twice the area moved the lowest segregation energy by 0.04 eV on average (8% of the mean size, and at most 0.11 eV), and the change in the work of separation by 0.07 eV on average (8% of the mean size, and at most 0.18 eV). Harder searches on other potentials found a form over 0.05 eV lower, in the bulk or at the interface, in none of 20 random cases, and on the faces in 4 of 20. None of those tests had a compound wire or SiO2. An added guest in a conducting compound has many forms. ", "lab_check": "Too few measurements could be compared to pass or fail our segregation energies at interfaces. Against the only one, a loosely measured enthalpy at Al's interface with Al₂O₃, r²SCAN bound the guest too weakly, by 57% of the measured size.", "clean_interface": {"method": "r²SCAN", "surface_cells_of_wire_and_partner": [6, 10], "angle_between_their_shortest_lattice_vectors_deg": 24.7, "wire_strain_percent": 0, "partner_principal_strains_percent": [1.6, -0.5], "wire_thickness_A": 13.0, "partner_thickness_A": 11.1, "wire_atoms_in_a_full_layer": 24, "wire_atoms_added_at_the_interface": 0, "wires_outer_layers": [{"atoms": 24, "spacing_from_the_partners_first_layer_A": 2.37}], "pairs_across_the_interface": {"Al-N": {"shortest_A": 3.94}, "Al-Ta": {"shortest_A": 2.65, "within_3.49_A": {"pairs_per_nm2": 17.2, "mean_A": 2.93}}, "Ru-N": {"shortest_A": 3.7}, "Ru-Ta": {"shortest_A": 2.45, "within_3.79_A": {"pairs_per_nm2": 31.8, "mean_A": 3.04}}}, "work_of_separation_J_m2": 5.07, "work_of_parting_one_layer_within_the_wire_J_m2": 4.23, "found_by": "learned potentials' searches over translations and the number of the wire's formula units, with the lowest forms relaxed in r²SCAN. The orientation and termination were chosen, and the interface was kept sharp."}, "in_the_perfect_crystal": [{"form": "interstitial", "r²SCAN": {"nearest_site_of_the_clean_cell_A": 1.49, "guest_to_neighbours_A": {"Al": [1.97, 1.97], "Ru": [2.04, 2.04, 2.04, 2.04]}, "guest_Voronoi_volume_A3": 8.2, "largest_move_of_the_host_A": 0.48, "guest_Bader_charge_e": -1.06}}], "at_the_interface": [{"form": "interstitial, 0.3 Å from the plane", "such_places_per_nm2": 1.32, "r²SCAN": {"nearest_site_of_the_clean_cell_A": 1.76, "guest_to_neighbours_A": {"Al": [2.08, 2.11], "Ru": [2.13, 2.19], "Ta": [2.27, 2.27, 2.37]}, "guest_Voronoi_volume_A3": 9.7, "largest_move_of_the_host_A": 0.33, "guest_Bader_charge_e": -1.75, "segregation_energy_eV": -0.79}}, {"form": "interstitial, on the plane", "such_places_per_nm2": 1.32, "r²SCAN": {"nearest_site_of_the_clean_cell_A": 1.55, "guest_to_neighbours_A": {"Ru": [1.94, 2.04], "Al": [2.14], "Ta": [2.15, 2.22, 2.3]}, "guest_Voronoi_volume_A3": 10.0, "largest_move_of_the_host_A": 0.39, "guest_Bader_charge_e": -1.2, "segregation_energy_eV": -0.71}}, {"form": "interstitial, on the plane", "such_places_per_nm2": 1.32, "r²SCAN": {"nearest_site_of_the_clean_cell_A": 1.64, "guest_to_neighbours_A": {"Ru": [1.93, 2.17], "Al": [2.05], "Ta": [2.14, 2.22, 2.29]}, "guest_Voronoi_volume_A3": 9.9, "largest_move_of_the_host_A": 0.29, "guest_Bader_charge_e": -1.34, "segregation_energy_eV": -0.7}}, {"form": "interstitial, 0.3 Å from the plane", "such_places_per_nm2": 1.32, "r²SCAN": {"nearest_site_of_the_clean_cell_A": 1.8, "guest_to_neighbours_A": {"Al": [2.06, 2.1], "Ru": [2.17, 2.25], "Ta": [2.24, 2.27, 2.33]}, "guest_Voronoi_volume_A3": 9.7, "largest_move_of_the_host_A": 0.29, "guest_Bader_charge_e": -1.71, "segregation_energy_eV": -0.69}}, {"form": "interstitial, 0.2 Å from the plane", "such_places_per_nm2": 1.32, "r²SCAN": {"nearest_site_of_the_clean_cell_A": 1.52, "guest_to_neighbours_A": {"Ru": [1.93, 2.2], "Al": [2.03], "Ta": [2.14, 2.19, 2.33]}, "guest_Voronoi_volume_A3": 9.9, "largest_move_of_the_host_A": 0.41, "guest_Bader_charge_e": -1.24, "segregation_energy_eV": -0.66}}, {"form": "interstitial, 0.2 Å from the plane", "such_places_per_nm2": 1.32, "r²SCAN": {"nearest_site_of_the_clean_cell_A": 1.46, "guest_to_neighbours_A": {"Ru": [1.96, 2.08], "Al": [2.11], "Ta": [2.16, 2.24, 2.26]}, "guest_Voronoi_volume_A3": 10.0, "largest_move_of_the_host_A": 0.5, "guest_Bader_charge_e": -1.13, "segregation_energy_eV": -0.65}}], "lowest_form": {"segregation_energy_eV": {"r²SCAN": -0.79, "PBEsol": -0.84, "RPBE": -0.75}, "agreement": "The methods agree on the sign. In r²SCAN, PBEsol and RPBE the interface binds the guest. They span 0.09 eV, or 11% of the largest."}, "cohesion": {"method": "The cell is parted between its two materials by 13 Å of vacuum, with a dipole correction, and relaxed. The change in the work of separation is the guest's energy on the faces less that in its lowest form at the interface (Rice and Wang's measure), so a positive one strengthens it and a negative one embrittles it. This is ideal brittle parting, with no plasticity, and it matters only as far as the guest gathers there. r²SCAN relaxed 3 of the potential's forms on the faces. The two materials stay joined at the cell's second interface.", "lab_check": "This sort missed its lab check, of the sign of a guest's effect on adhesion. With the guest in the lowest form that counted on either face, r²SCAN (in some cases r²SCAN+rVV10) had the right sign in 12 of 13 cases where it lowers a measured adhesion, and in 6 of 11 where it raises one (3 of 11 before we found values on oxides' faces unsound, and stopped counting them). With the guest kept on the wire's face those were 9 of 13 and 9 of 11. Most of the measurements are loose, and a bare face can be far more reactive than a real one.", "doubts": ["Some of these results are doubtful; see the notes after them."], "with_the_guest_on_the_face_of_the_wire": {"form": "added, 1.2 Å beyond the outermost plane of the face of RuAl", "r²SCAN": {"guest_to_neighbours_A": {"Ru": [1.93, 1.93], "Al": [2.42, 2.42]}, "largest_move_of_the_host_A": 0.07, "guest_Bader_charge_e": -0.23, "change_in_work_function_eV": 0.1, "segregation_energy_eV": -1.15}, "change_in_work_of_separation_eV_per_guest": {"r²SCAN": -0.36, "PBEsol": -0.29, "RPBE": -0.27}, "at_this_coverage": {"r²SCAN": {"J_m2": -0.04, "percent_of_the_clean_work": -0.8}}, "agreement": "The methods agree on the sign. In r²SCAN, PBEsol and RPBE it lowers the work of separation of the interface. They span 0.09 eV, or 25% of the largest."}, "with_the_guest_on_the_face_of_the_other_material": {"form": "added, 1.3 Å beyond the outermost plane of the face of TaN", "r²SCAN": {"guest_to_neighbours_A": {"Ta": [2.18, 2.18, 2.18]}, "largest_move_of_the_host_A": 0.06, "guest_Bader_charge_e": -1.27, "change_in_work_function_eV": 0.03, "segregation_energy_eV": -1.04}, "change_in_work_of_separation_eV_per_guest": {"r²SCAN": -0.25, "PBEsol": 0.13, "RPBE": -0.16}, "at_this_coverage": {"r²SCAN": {"J_m2": -0.03, "percent_of_the_clean_work": -0.5}}, "agreement": "The methods disagree on the sign. In r²SCAN and RPBE it lowers the work of this parting, which isn't the easiest. In PBEsol it raises the work of this parting, which isn't the easiest. They span 0.38 eV, or 152% of the largest."}, "notes_on_the_results": {"doubts": ["In r²SCAN, on the faces, the program questioned a state or an energy (lower_energy_magnetic_state).", "In r²SCAN, on the faces, the cell without the guest is magnetic, which may be an artefact.", "The clean RuAl parts more easily within itself, so this isn't where the joint would break, and its own atoms may also gain by staying on the other face."]}}, "structure": {"about": "The lowest form at the interface, relaxed in r²SCAN, in Å, from the guest outwards. The interface is normal to z.", "cell": [[5.965, 8.436, 0.0], [-11.931, 8.436, 0.0], [0.605, -0.431, 24.019]], "atoms": "B 0.00 0.00 0.00; Al 1.81 0.01 -1.03; Al -1.68 0.13 -1.27; Ru -0.19 -1.96 -0.82; Ru -0.02 2.06 -0.73; Ta -1.75 -0.01 1.44; Ta 1.06 1.31 1.52; Ta 0.73 -1.69 1.50; Ru 0.10 0.12 -3.00; N -0.73 1.40 2.92; N 1.64 -0.28 2.97; N -1.02 -1.55 2.93; Ta -1.42 2.94 1.46; Ta 3.34 -0.42 1.50; Ru 2.84 2.24 -0.81; Ru -3.02 -2.05 -0.74; Ru -2.89 2.35 -0.75; Ta -1.97 -2.93 1.50; Ru 3.24 -1.96 -0.68; Al 1.62 -1.95 -3.00; Al -1.47 -1.95 -3.11; Al -1.40 2.23 -3.07; Al 1.54 2.25 -3.09; Ru -2.99 0.16 -3.17; Ru 3.12 0.18 -3.05; Al 1.62 -3.99 -0.97; N 1.98 2.68 2.94; Al -4.40 0.17 -0.99; N -3.45 0.12 2.92; Al -1.49 -4.22 -0.95; N 1.33 -3.26 2.97; Ta 1.26 4.22 1.42; Ta 0.93 1.26 4.37; Ta -1.75 -0.01 4.33; Al -1.36 4.39 -0.98; Ta -4.16 1.67 1.45; Ta 0.63 -1.71 4.37; Al 4.63 0.22 -0.99; Ta 3.71 2.55 1.48; Al 1.50 4.34 -1.22; Ta 2.99 -3.47 1.49; Ta -4.42 -1.31 1.46; Ta 0.31 -4.63 1.49; Ru 0.09 -4.00 -2.96; N -0.46 4.34 2.92; N -3.16 3.05 2.91; N 4.32 0.96 2.98; N 3.96 -2.02 2.97; Ru 0.04 4.36 -3.10; Al -1.36 0.15 -5.20; Al 1.58 0.16 -5.17; Ta -1.46 2.94 4.34; Ru 0.11 -1.94 -5.14; N -3.72 -2.81 2.92; Ta 3.31 -0.45 4.38; N -1.34 -4.50 2.99; Ru 0.10 2.26 -5.17; Ta -2.05 -2.96 4.36; Al -4.40 -2.00 -3.07; Al -4.36 2.33 -3.05; Al 4.63 -1.89 -2.98; Ru -2.88 -4.09 -3.06; Ru 3.13 -4.00 -2.99; Al 4.60 2.28 -2.99; N -0.77 1.39 5.78; N 1.61 -0.31 5.81; Ru -2.82 4.39 -3.09; N -1.06 -1.56 5.79; Ta 1.23 4.21 4.33; Ta -3.88 4.58 1.43; Ta -1.17 5.88 1.46; Ru 0.18 -6.13 -0.68; Ta 5.58 -2.21 1.49; Ta 5.97 0.75 1.49; Ta 3.62 2.51 4.37; Ru -5.87 -1.90 -0.75; Al 4.76 -3.91 -0.96; Ta -4.16 1.66 4.35; Ru -5.75 2.31 -0.74; Ru -2.89 -1.95 -5.18; Ru 3.11 -1.91 -5.11; Al -4.32 4.45 -1.20; Ta 3.00 -3.43 4.38; Ru -2.88 2.26 -5.17; Ta -4.45 -1.28 4.34; Ta 0.32 -4.67 4.38; Ru 3.09 2.27 -5.14; Ru -5.81 0.17 -3.10; Ru 6.34 -1.79 -0.81; N 1.92 2.66 5.79; Al 1.61 -4.02 -5.12; Al -1.38 -4.05 -5.17; N -3.45 0.13 5.78; N -5.86 1.78 2.93; N 1.31 -3.28 5.82; Ru 6.12 0.21 -3.00; Al -4.39 0.16 -5.27; N 3.66 -5.01 2.96; N -6.14 -1.17 2.92; Al 4.61 0.20 -5.16; Ru 3.35 -6.01 -0.81; Al 1.62 -6.09 -2.96; Al -1.39 4.37 -5.24; N 0.97 -6.24 2.96; Al 1.60 4.37 -5.20; Ta -6.86 0.36 1.43; Ta 2.59 -6.42 1.49; Ru -2.77 6.53 -0.73; N -0.46 4.35 5.78; N -2.88 6.00 2.93; N -3.16 3.07 5.79; N 4.29 0.94 5.82; N 6.64 -0.79 2.96; Ru 0.12 0.17 -7.32; Al -1.36 6.53 -3.04; N 3.99 -2.02 5.82; Ta 0.92 1.25 7.23; Ta -1.17 5.87 4.35; Ta -3.87 4.59 4.34; Al -7.31 0.22 -1.20; Ta -1.75 -0.01 7.22; N -3.75 -2.83 5.78; Ta 5.98 0.79 4.38; Ta 0.61 -1.72 7.24; Ta 5.67 -2.17 4.38; N -1.37 -4.53 5.81; Ta 5.31 -5.20 1.49; Al 1.61 -1.92 -7.23; Al -1.38 -1.94 -7.30; Al -1.38 2.27 -7.28; Al 7.71 0.34 -0.96; Al 1.61 2.28 -7.29; Ru -2.86 0.15 -7.32; Ru 3.10 0.19 -7.28; Ta -1.46 2.95 7.22; N 6.36 -3.72 2.93; Ru -5.84 4.43 -3.07; Ru 0.13 -6.12 -5.10; Ta 3.29 -0.47 7.25; Al 4.59 -4.02 -5.16; Ru -5.86 -1.96 -5.17; Al -4.35 4.40 -5.18; Ta -2.06 -2.97 7.23; Ru -5.84 2.30 -5.15; Ta -6.85 0.38 4.34; Ru 6.08 -1.91 -5.11; Ta 2.69 -6.39 4.38; Al -7.28 2.31 -3.06; Ru 0.12 -4.03 -7.27; Al -4.29 6.53 -3.06; N -5.84 1.79 5.80; Ta 1.23 4.21 7.22; Ta 3.60 2.49 7.24; Ta 8.30 -0.98 1.48; N 3.69 -4.98 5.82; Ta -4.14 1.67 7.24; N -6.14 -1.15 5.79; Ru 0.12 4.37 -7.32; Ru 3.09 -6.13 -5.10; Ta 2.99 -3.43 7.26; Ta -4.44 -1.27 7.22; N 1.01 -6.24 5.82; Ta 5.37 -5.11 4.37; Ta 0.30 -4.69 7.26; Al -4.37 -1.95 -7.28; N -0.75 1.42 8.61; Al 4.60 -1.91 -7.22; Al -4.37 2.26 -7.27; Ru -2.85 6.51 -5.15; N 1.56 -0.32 8.66; N -2.86 6.01 5.80; Ru -2.86 -4.05 -7.32; N -1.06 -1.56 8.64; Ru 3.10 -4.02 -7.25; Al 4.59 2.30 -7.22; N 6.67 -0.76 5.82; Al -7.34 0.19 -5.18; Ru -2.89 4.38 -7.29; N 3.37 -7.94 2.93; Al 7.57 0.19 -5.16; N 1.92 2.66 8.64; N -3.41 0.14 8.65; Ru -8.83 0.22 -3.06; N 1.27 -3.31 8.66; Ru -5.88 0.16 -7.30; N 6.38 -3.70 5.81; Ta -1.16 5.89 7.24; Ta -3.85 4.61 7.24; Ta 5.97 0.79 7.26; Ta 8.36 -0.90 4.37; Ta 5.67 -2.16 7.27; Ru 6.09 0.20 -7.26; Al -1.39 0.14 -9.46; Al 1.64 0.22 -9.44; Ru 0.15 -1.91 -9.41; Al 1.62 -6.13 -7.21; N 4.25 0.91 8.66; N -0.43 4.36 8.65; N -3.12 3.09 8.66; Ru 0.09 2.27 -9.44; N 3.97 -2.03 8.69; N -3.73 -2.80 8.61; Al -1.38 6.48 -7.27; N -1.42 -4.54 8.66; Ta -6.84 0.40 7.24; Ru 3.10 -1.89 -9.34; Ta 2.69 -6.38 7.27; Ru -2.89 -1.95 -9.44; Ru -2.87 2.23 -9.39; Ru 3.13 2.31 -9.41; Ta 0.89 1.29 10.12; Ta -1.68 0.04 10.10; Al 1.67 -4.02 -9.34; Ta 0.59 -1.77 10.13; Ru -5.85 4.40 -7.27; Al -1.35 -4.00 -9.44; Al -4.43 0.15 -9.37; Ta 5.38 -5.11 7.25; N 3.40 -7.92 5.81; Al -1.44 4.36 -9.37; Al 4.65 0.20 -9.34; Al 1.60 4.36 -9.46; Al -7.35 2.29 -7.19; N -5.83 1.80 8.67; Ta -1.37 2.99 10.09; Ta 3.18 -0.51 10.14; Al -4.36 6.51 -7.19; N -6.10 -1.12 8.66; N 3.68 -4.98 8.69; Ta -2.09 -2.92 10.12; N 0.99 -6.25 8.69; N -2.85 6.02 8.67; N 6.66 -0.76 8.69; Ta 3.58 2.45 10.13; Ta 1.30 4.26 10.10; Ta -4.35 -1.22 10.09; Ta -4.11 1.69 10.16; Ta 8.37 -0.89 7.25; Ta 2.93 -3.51 10.13; Ru 0.12 -6.11 -9.34; Al 4.60 -4.00 -9.37; Ta 0.20 -4.73 10.14; Al -4.38 4.35 -9.39; Ru -5.86 -1.99 -9.39; Ru -5.92 2.28 -9.34; Ru 6.13 -1.93 -9.32; N 6.39 -3.71 8.68; Ru -8.83 0.18 -7.27; Ru 3.15 -6.14 -9.32; Al -1.35 -1.92 -11.43; Al 1.74 -1.78 -11.44; Ru 0.19 0.17 -11.73; Ru -2.93 6.50 -9.34; Ta 5.91 0.71 10.13; Ta -3.80 4.60 10.13; Al 1.63 2.29 -11.43; Al -1.49 2.09 -11.49; Ta -1.12 5.91 10.16; Ta 5.68 -2.17 10.18; Al -7.37 0.13 -9.40; Ru -3.14 0.06 -11.64; Al 7.59 0.21 -9.37; Ru 3.35 0.29 -11.59; Ta -6.78 0.38 10.13; N 3.40 -7.93 8.68; Ru 0.37 -3.93 -11.59; Al 4.63 -1.89 -11.21; Al -4.44 2.24 -11.23; Ta 2.69 -6.39 10.18; Ru -0.16 4.28 -11.64; Al -4.48 -2.12 -11.49; Ta 5.40 -5.08 10.14; Al 4.73 2.44 -11.44; Ru -2.80 -4.05 -11.73; Ru 3.19 -4.01 -11.67; Ru -3.00 4.31 -11.69; Al 1.65 -6.11 -11.21; Al -1.46 6.45 -11.23; Ru -5.98 0.09 -11.69; Ta 8.38 -0.87 10.14; Ru 6.18 0.21 -11.67; Al -7.34 2.28 -11.44; Ru -5.86 4.42 -11.68; Al -4.36 6.50 -11.44; Ru -8.85 0.20 -11.68"}, "run_times": ["relaxations with the learned potential PET-MAD, which propose the guest's sites, 4 runs (128 to 284 atoms): 141 to 454 s each on 16 vCPUs (AMD EPYC, Intel Xeon).", "r²SCAN relaxation, 3 runs (128 to 129 atoms): 128 to 289 s each on 8 vCPUs (AMD EPYC).", "r²SCAN single point, with a search for lower electronic states, in the DFT code, 3 runs (128 to 284 atoms): 37 to 447 s each on one H200.", "r²SCAN single point, with a search for lower electronic states, in the DFT code (129 atoms): 337 s on 16 vCPUs (AMD EPYC).", "PBEsol stresses of the perfect crystal, for its lattice, in the DFT code (2 atoms): 5 s on 16 vCPUs (AMD EPYC).", "PBEsol single point, with a search for lower electronic states, in the DFT code (129 atoms): 134 s on 16 vCPUs (AMD EPYC).", "PBEsol single point, with a search for lower electronic states, in the DFT code, 3 runs (128 to 284 atoms): 22 to 65 s each on one H200.", "RPBE stresses of the perfect crystal, for its lattice, in the DFT code (2 atoms): 5 s on 16 vCPUs (AMD EPYC).", "RPBE single point, with a search for lower electronic states, in the DFT code (129 atoms): 209 s on 16 vCPUs (AMD EPYC).", "RPBE single point, with a search for lower electronic states, in the DFT code, 4 runs (128 to 285 atoms): 24 to 97 s each on one H100.", "r²SCAN relaxation, 2 runs (284 atoms): 19 to 44 s each on one H200.", "r²SCAN relaxation, 9 runs (284 to 285 atoms): 638 to 2,010 s each on 16 vCPUs (AMD EPYC, Intel Xeon).", "r²SCAN single point, with a search for lower electronic states, in the DFT code, 8 runs (285 atoms): 100 to 778 s each on one H100.", "PBEsol single point, with a search for lower electronic states, in the DFT code, 3 runs (285 atoms): 47 to 67 s each on one H100.", "RPBE single point, with a search for lower electronic states, in the DFT code, 2 runs (284 atoms): 50 to 96 s each on one H200.", "r²SCAN relaxation, 4 runs (284 to 285 atoms): 31 to 56 s each on one H100."]}